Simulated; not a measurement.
{"formula": "Mg2ZnP2", "space_group": "P3m1", "property": "point defect", "of": {"defect": "Zn vacancy"}, "method": {"name": "HSE06 supercell at one k-point, with the atoms held where r²SCAN left them after a search in PBEsol, and corrected for its size", "program": "VASP 6.6.1, with our DFT code for the band gap and the permittivities, and pydefect 0.10.1 for the correction"}, "notes": ["Charges from +4 to −2 were calculated, in a supercell of 50 atoms whose images lie 9.6 Å apart. There, at one mean-value k-point, away from Γ, VASP relaxed 26 defect structures with PBEsol, and then, with r²SCAN, the best at each charge that the defect held. A relaxation stops, often at its first step in the second functional, once it is predicted to gain under 4 meV more in the first or 8 meV in the second, and that gain is counted. One that runs out of steps may have up to 50 meV left. The size correction (after Kumagai and Oba) uses a static permittivity of 22 to 26 by axis.", "VASP then ran HSE06 on six of the defect's structures and on the perfect cell, with the atoms held. Those are the states that were stable in r²SCAN or might become so, and the hybrid hasn't tested any other charge. The valence-band top is the perfect cell's highest level, moved by r²SCAN's step from its k-point to the true top, and the gap of 1.7 eV is HSE06's by our DFT code.", "The remaining notes are on the crystal's structure and ground state.", "The gap in r²SCAN is typically 20 to 30% too narrow, by our tests."], "caution": "Some of these results are doubtful; see the notes after them.", "structure": {"cell": {"a": 4.015, "c": 6.551}, "sites": [["Mg", "1a", 0, 0, 0], ["Mg", "1b", "1/3", "2/3", 0.3596], ["Zn", "1c", "2/3", "1/3", 0.7272], ["P", "1a", 0, 0, 0.6099], ["P", "1c", "2/3", "1/3", 0.1335]], "relaxed_in": "r²SCAN", "starting_structure": "a calculated one from the Materials Project"}, "values": {"host_band_gap_eV": 1.65, "stable_charges": [4, 2, -2], "further_charges_may_be_stable": true, "transition_levels": [{"charges": "+4/+2", "above_valence_band_eV": 0.07, "below_conduction_band_eV": 1.58}, {"charges": "+2/-2", "above_valence_band_eV": 0.11, "below_conduction_band_eV": 1.54}]}, "ground_state": {"method": "r²SCAN", "program": "our DFT code", "energy_above_hull_meV_per_atom": 15, "magnetic_order": "none"}, "notes_on_the_results": {"notes": ["As the Fermi level rises through the gap, the defect's charge goes from +4 to +2, then −2. (+4/+2) lies 0.07 eV above the valence-band top and 1.58 eV below the conduction-band bottom. It takes more than one electron at once (negative U), and there the charge +3 lies 0.19 eV higher. (+2/−2) lies 0.11 eV above the valence-band top and 1.54 eV below the conduction-band bottom. It takes more than one electron at once (negative U), and there the charge +1 lies 0.82 eV higher, 0 lies 0.18 eV higher by a hydrogen-like estimate and −1 lies 0.07 eV higher by a hydrogen-like estimate.", "Counting from the valence-band top, the study from r²SCAN's energies, in the same gap, has (+4/+2) at 0.03 eV; (+2/−2) at 0.07 eV.", "At a charge of −2, its 4 nearest P (at first 2.44 to 2.66 Å away) move about 0.15 Å outwards, and its 3 nearest Mg (at first 2.93 Å away) move about 0.25 Å inwards. At a charge of +2, one P atom nearby moves 2.1 Å, into the empty site, and then has 2 P at 2.22 to 2.25 Å and 3 Mg at 2.56 to 2.64 Å. At a charge of +4, one P atom nearby moves 2.5 Å, into the empty site, and then has 3 P at 2.21 to 2.26 Å.", "At a charge of 0 or above, the vacancy's holes can bond the anions around it in many ways. So further starting structures brought those anions together, or moved one towards the empty site. The most promising new structures, if any, were also relaxed in r²SCAN, and count where it finds them clearly lower. A still lower one isn't ruled out. That near the valence-band top, and at so high a charge, (+4/+2) and (+2/−2) may not lie in the gap at all, given the error of the correction for the cell's size.", "At a charge of +2 and +4 it has in effect become P on Zn's site beside a vacancy of P. No barrier to that change was calculated, so a plain vacancy may persist, with other levels. Only the nearest neighbours are listed, so longer bonds may be left out."], "on_the_method": {"known_error": "This sort of defect wasn't checked systematically, but donors' levels deeper than 0.1 eV were 0.3 eV from measured ones on average, and anion vacancies' 0.5 eV."}}, "run_times": {"this_property": ["Our DFT code, r²SCAN single point (5 atoms, 144 k-points): 5 s on 4 vCPUs (AMD EPYC).", "Our DFT code, HSE06 single point with band energies (5 atoms, 196 k-points, bands at 3 k-points): 33 s on 16 vCPUs (AMD EPYC).", "Our DFT code, r²SCAN single point with band energies (5 atoms, 243 k-points, bands at 4 k-points): 6 s on 4 vCPUs (AMD EPYC).", "Our DFT code, r²SCAN DFPT Γ-point phonons, permittivity and Born charges with their ground state (5 atoms, 196 k-points, 600-point k-mesh for the density and further k-points of its own for the field's response): 52 s on 4 vCPUs (AMD EPYC 9R45).", "pydefect, finite-size charge corrections, 30 runs: 2 to 4 s each on 4 vCPUs (AMD EPYC), summing to 81 s.", "Its runs, timed or not, include those on the perfect crystal, and the semilocal search for the defect's structures."]}}